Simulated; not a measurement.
{"formula": "Co3IrSb12", "space_group": "R-3", "property": "relaxed structure and formation energy", "method": {"name": "r²SCAN", "program": "dft", "known_error": "On compounds other than oxides and halides in our tests, it missed measured formation enthalpies by 0.06 eV per atom and volumes by 1.6% on average. Its competing phases and elements may have used any of our builds. Put on one zero, their energies agreed within 0.13 meV per atom in nine of ten, but about one magnetic run in fifty ended in another state."}, "notes": ["A learned potential took the relaxation's first steps, and DFT finished it. No distortion of lower symmetry was looked for, except any that an order of spins or orbitals brings, so the crystal may be unstable against one.", "The values with spin–orbit coupling rest on a further run, with no atom moved. All the others leave it out.", "The hull is built from a list of measured and predicted phases of these elements, in the same method. Most of those were relaxed by a learned potential and then loosely by DFT, which in a few left the potential's cell as it was.", "In our tests the cohesive energies of 22 transition metals missed by 0.4 eV per atom on average, and a compound carries its elements' errors in proportion.", "A label such as Sb1 counts that element's sites, in the structure's order.", "Our list of phases has no other structure of this formula, so none was compared.", "r²SCAN puts the magnetic metals Cr, Fe and Co too low in energy beside many of their compounds, so one that has been made can seem unstable, most of all where that element is among its competing phases. In our tests, the formation energies of CoSb, Co₂P, Zr₂Co, HfCo₂, FeGe, FeSi and Cr₃Si lay about 0.1 to 0.2 eV per atom above measured ones, but those of Pt's alloys with Cr or Fe (CrPt₃, FePt, FePt₃ and Fe₃Pt) lay about as far below."], "caution": "Some of these results are doubtful; see the notes after them.", "structure": {"cell": {"a": 12.934, "c": 7.879}, "sites": [["Co", "9d", 0.5, 0, 0.5], ["Ir", "3b", 0, 0, 0.5], ["Sb", "18f", 0.0065, 0.1753, 0.3245], ["Sb", "18f", 0.0583, 0.783, 0.117]], "relaxed_in": "r²SCAN", "before_relaxation": {"source": "a guess, made by putting other elements into another crystal's structure, and relaxing or resizing it with learned potentials", "space_group": "R-3", "cell": {"a": 12.931, "c": 7.88}, "sites": [["Co", "9d", 0.5, 0, 0.5], ["Ir", "3b", 0, 0, 0.5], ["Sb", "18f", 0.0058, 0.1751, 0.3256], ["Sb", "18f", 0.0579, 0.7838, 0.1168]]}}, "values": {"formation_energy_eV_per_atom": -0.202, "energy_above_hull_meV_per_atom": 6, "cohesive_energy_eV_per_atom": 3.44, "band_gap_eV": 0.18, "gap_is_direct": true, "least_direct_gap_eV": 0.18, "density_g_per_cm3": 7.99, "volume_Å3_per_atom": 23.78, "magnetic_order": "none", "formation_energy_with_spin_orbit_eV_per_atom": -0.196, "band_gap_with_spin_orbit_eV": 0.17, "least_direct_gap_with_spin_orbit_eV": 0.17, "dimensions_of_bonding": 3, "is_polar": false, "nearest_neighbours_Å": {"Co–Sb": 2.51, "Ir–Sb": 2.62}, "neighbours": {"Co": "6 Sb (2 at 2.51, 2 at 2.54 and 2 at 2.55 Å) [octahedron, angles 84 to 96°]", "Ir": "6 Sb at 2.62 Å [octahedron, angles 85 to 95°]", "Sb1": "1 Co at 2.51 Å, 1 Ir at 2.62 Å and 2 Sb at 2.87 and 3.00 Å", "Sb2": "2 Co at 2.54 and 2.55 Å (127° apart) and 2 Sb at 2.87 and 3.00 Å"}, "lowest_mixture_of_other_formulas": [{"formula": "CoSb3", "space_group": "Im-3", "share_of_atoms": 0.75, "formation_energy_eV_per_atom": -0.142, "structure_is_from": "the Materials Project"}, {"formula": "IrSb3", "space_group": "Im-3", "share_of_atoms": 0.25, "formation_energy_eV_per_atom": -0.403, "structure_is_from": "the Materials Project"}], "energy_above_that_mixture_meV_per_atom": 6}, "notes_on_the_results": {"notes": ["With a gap as narrow as this crystal's, r²SCAN can put the wrong valley lowest, as it does in Ge.", "The formation energy is relative to ferromagnetic fcc Co (lower in r²SCAN than its usual form), fcc Ir and rhombohedral Sb.", "The relaxed crystal is itself among the listed phases, one built by analogy with a form of Co₃NiSb₁₂.", "No moments survive from a start with parallel spins.", "The band gap is direct, at Γ.", "Spin–orbit coupling changes the gap by at most a third, and on average narrows the direct gaps by under a third of the least one, so the bands are taken not to be inverted by it.", "In r²SCAN, a gap as narrow as this crystal's is often half the real one, or less."]}, "run_times": {"relaxation_and_ground_state": ["The learned potential PET-OMat, first guess at the structure, which DFT may not use (16 atoms): 9 s on 4 vCPUs (AMD EPYC).", "r²SCAN single point, 6 runs (16 atoms): from 11 s (32 k-points, light settings) to 43 s (128 k-points) on 4 vCPUs (Intel Xeon), summing to 2.4 min.", "r²SCAN relaxation (16 atoms, 4×4×4 k-mesh, 6 steps): 22 s on 16 vCPUs (Intel Xeon).", "r²SCAN single point with band energies (16 atoms, 4×4×4 k-mesh, bands at 84 k-points): 27 s on 16 vCPUs (Intel Xeon).", "r²SCAN single point with band energies, 2 runs (16 atoms, 4×4×4 k-mesh, bands at 3 k-points): 21 to 27 s each on 4 vCPUs (Intel Xeon).", "r²SCAN+SOC single point with band energies, 2 runs (16 atoms, 32 k-points): 28 s (bands at 9 k-points) and 34 s (with a search for the band edges over many further k-points) on 16 vCPUs (Intel Xeon).", "Together these used 43 vCPU-minutes."]}}